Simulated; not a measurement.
{"formula": "Mn3Ge", "space_group": "P6_3/mmc", "property": "relaxed structure and ground state", "method": {"name": "revPBE+D3", "program": "dft", "in_general": "The crystal is relaxed with density functional theory in a plane-wave PAW code, using revPBE+D3, with spin. That is revPBE, a GGA functional, with the D3(BJ) correction for dispersion forces. DFT starts from a learned potential's guess (PET-MAD or PET-OMat) where that lies near the starting structure, and from the starting structure too where the guess goes far. A few collinear magnetic orders are tried wherever a moment survives, and the relaxation keeps the starting symmetry unless such an order lowers it. All this is at 0 K, for perfectly ordered crystals, without zero-point energy, spin–orbit coupling or a Hubbard U.", "caveats": ["Real crystals have a little extra Mn on the Ge sites. This is the ideal Mn₃Ge."]}, "values": {"volume_Å3_per_atom": 11.7, "density_g_per_cm3": 8.43, "formation_energy_eV_per_atom": -0.203, "band_gap_eV": 0.0, "magnetic_order": "antiferromagnetic", "net_spin_moment_μB_per_formula_unit": 0.0, "largest_atomic_spin_moment_μB": 1.8}, "structure": {"cell": {"a": 5.096, "c": 4.162}, "sites": [["Mn", "6h", 0.8366, 0.6732, 0.25], ["Ge", "2c", "1/3", "2/3", 0.25]], "relaxed_in": "revPBE+D3", "starting_structure": "a calculated one from the Materials Project", "before_relaxation": {"space_group": "P6_3/mmc", "cell": {"a": 5.178, "c": 4.178}, "sites": [["Mn", "6h", 0.8387, 0.6774, 0.25], ["Ge", "2c", "1/3", "2/3", 0.25]]}}, "notes_on_the_results": {"notes": ["Relaxed Mn₃Ge: space group P6_3/mmc, 8 atoms in the primitive cell, 11.70 Å³ per atom, 8.43 g/cm³", "Neighbours: Mn has 8 Mn (2 at 2.50, 4 at 2.53 and 2 at 2.60 Å) and 4 Ge (2 at 2.55 and 2 at 2.57 Å) [anticuboctahedron]. Ge has 12 Mn (6 at 2.55 and 6 at 2.57 Å) [anticuboctahedron]. The shortest Ge–Ge distance is 3.60 Å.", "Formation energy: −0.203 eV per atom, from antiferromagnetic γ-Mn (space group I4/mmm, not its usual form) and Ge (space group Fd-3m).", "Magnetism: antiferromagnetic, with no net moment. Spins are parallel out to 2.50 Å, and opposed in all of the Mn–Mn pairs at 2.53 Å and in none at 2.60 Å. The spins form alternating (001) layers, 2.1 Å apart. The moments within atomic spheres, whose radii are about 0.4 of each atom's shortest bond and so grow with it, are Mn ±1.80 μB.", "This is the lowest state found from 20 collinear starts. On the structure relaxed from parallel spins, rougher runs with fewer k-points give the states these energies in meV per Mn, by the share of Mn–Mn pairs that are opposed: this order (none at 2.47 Å, all at 2.51 Å and none at 2.63 Å), −68; none at 2.47 Å, all at 2.51 Å and 2/3 at 2.63 Å, −35; 1/3 at 2.47 Å, 2/3 at 2.51 Å and 1/3 at 2.63 Å, −16.8; 1/3 at 2.47 Å, 1/3 at 2.51 Å and 1/3 at 2.63 Å, −7.7; parallel, 0. With each relaxed and with the full k-points, this state lies 71 meV per Mn below parallel spins. The list leaves out further states, from −5.2 up.", "Band gap (revPBE+D3): none, so it is a metal. The density of states at the Fermi level, averaged over about 0.1 eV, is 0.65 per eV per atom."]}, "run_times": {"this_calculation": ["revPBE+D3 single point, 25 runs: from 6 s (8 atoms, 441 k-points, light settings) to 88 s (8 atoms, 441 k-points, spin-polarised, light settings) on 4 vCPUs, summing to 17 min.", "revPBE+D3 single point (16 atoms, 245 k-points, spin-polarised, light settings): 23 s on 16 vCPUs (AMD EPYC).", "revPBE+D3 relaxation, 2 runs (8 atoms, 576 k-points, spin-polarised, 5 steps): 91 s to 2.1 min each on 4 vCPUs (Intel Xeon).", "revPBE+D3 relaxation (16 atoms, 210 k-points, spin-polarised, 9 steps): 61 s on 16 vCPUs (AMD EPYC).", "revPBE+D3 single point with band energies (8 atoms, 1,200 k-points, bands at 209 k-points, spin-polarised): 22 s on 16 vCPUs (AMD EPYC).", "s-dftd3, D3 dispersion energies at several volumes (8 atoms): 1 s on 4 vCPUs (AMD EPYC).", "Together these used 1.9 vCPU-hours."]}}